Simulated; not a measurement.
{"formula": "MgS", "space_group": "R3m", "property": "refractive index and optical absorption", "method": {"name": "r²SCAN by independent particles, moved to HSE06's gap, without excitons, local fields, phonons or spin–orbit coupling", "program": "dft", "known_error": "In our tests on 54 crystals with direct gaps over 1.2 eV, it missed the refractive index measured below the gap by 3% on average, while Abbe numbers were about a quarter too high, and absorption near the edge was often only half the measured."}, "notes": ["The remaining notes are on the crystal's structure and ground state.", "The gap in r²SCAN is typically 20 to 30% too narrow, by our tests."], "values": {"refractive_index_at_long_wavelengths": 1.97, "electronic_permittivity": 3.87, "refractive_index_at_589_nm": 2.02, "refractive_index_at_589_nm_by_polarisation": {"across c": 2.02, "along c": 2.03}, "birefringence_at_long_wavelengths": 0.011, "birefringence_at_589_nm": 0.013, "abbe_number": 25, "onset_of_direct_absorption_at_1_per_μm_eV": 4.58, "onset_above_band_gap_eV": 0.06, "onset_of_direct_absorption_at_10_per_μm_eV": 5.54, "direct_absorption_at_589_nm_per_μm": 0, "efficiency_of_an_ideal_solar_cell_0.5_μm_thick_by_direct_absorption_percent": 0.0}, "measured": ["Measured on MgS (rock-salt, Fm-3m): electronic permittivity 5.11.", "Measured on MgS (rock salt, Fm-3m): electronic permittivity 5.1.", "Measured on MgS (Fm-3m): refractive index 2.268 (at 589 nm, 298 K).", "Measured on MgS (B1, Fm-3m): refractive index 2.271 (at 589 nm).", "Measured on MgS (Fm-3m): refractive index 2.271 (at 589 nm, 298 K)."], "structure": {"cell": {"a": 4.021, "c": 77.766}, "sites": [["Mg", "3a", 0, 0, 0], ["Mg", "3a", 0, 0, 0.0832], ["Mg", "3a", 0, 0, 0.1664], ["Mg", "3a", 0, 0, 0.2496], ["Mg", "3a", 0, 0, 0.6248], ["Mg", "3a", 0, 0, 0.7083], ["Mg", "3a", 0, 0, 0.7915], ["Mg", "3a", 0, 0, 0.8747], ["S", "3a", 0, 0, 0.0316], ["S", "3a", 0, 0, 0.1148], ["S", "3a", 0, 0, 0.198], ["S", "3a", 0, 0, 0.2812], ["S", "3a", 0, 0, 0.6564], ["S", "3a", 0, 0, 0.7398], ["S", "3a", 0, 0, 0.823], ["S", "3a", 0, 0, 0.9062]], "relaxed_in": "r²SCAN", "starting_structure": "a guess, made by putting other elements into another crystal's structure, and relaxing or resizing it with learned potentials"}, "ground_state": {"method": "r²SCAN", "program": "dft", "energy_above_hull_meV_per_atom": 25, "magnetic_order": "none"}, "notes_on_the_results": {"notes": ["Every transition is moved up by 0.39 eV, which makes the least direct gap 4.52 eV, as in HSE06. That is also its band gap.", "The transition across r²SCAN's least direct gap, at Γ, is allowed: its Kane energy 2|p|²/m is 3.82 eV, as a mean over polarisations (0.00 across c and 11 along c). Another strong transition lies only 0.06 eV higher, and isn't counted.", "The polarisations' onsets lie close together: their spread, from where one reaches 1 per μm to where all do, is 0.07 eV.", "Up to 12 eV, the mean ε₂, smoothed, has peaks of 9.7 at 7.0 eV and 7.9 at 9.1 eV.", "The onsets share the error of HSE06's gap. In our tests on crystals other than halides to which it gave 4 to 6 eV, HSE06 missed 14 measured band gaps by 0.4 eV on average, nearly always too narrow, and 28 edges of absorption by as much, either way.", "The remaining notes are on the crystal's structure and ground state.", "The crystal lies 25 meV per atom above another structure of this formula, a measured one (COD 9008672) in space group Fm-3m."]}, "run_times": {"this_property": ["HSE06 single point with band energies (16 atoms, 25 k-points, bands at 3 k-points): 37 s on 16 vCPUs (AMD EPYC).", "r²SCAN single point with independent-particle optics, 2 runs (16 atoms, 49 k-points): 17 s (1 k-point for the optics, 35 empty bands) and 8.2 min (68 empty bands) on 4 vCPUs (AMD EPYC).", "Together these used 44 vCPU-minutes."]}}